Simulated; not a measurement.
{"formula": "Ba3ZnSb2O9", "space_group": "P6_3/mmc", "property": "relaxed structure and ground state", "method": {"name": "LDA", "program": "dft", "in_general": "The crystal is relaxed with density functional theory in a plane-wave PAW code, using LDA, the local density approximation, with spin. DFT starts from a learned potential's guess (PET-MAD or PET-OMat) where that lies near the starting structure, and from the starting structure too where the guess goes far. A few collinear magnetic orders are tried wherever a moment survives, and the relaxation keeps the starting symmetry unless such an order lowers it. All this is at 0 K, for perfectly ordered crystals, without zero-point energy, spin–orbit coupling, a Hubbard U or long-range dispersion forces.", "caveats": ["Its PAW files were made for PBE, and in tests two programs' LDA formation energies typically differed by 0.01 eV per atom, and by 0.02 in oxides."]}, "structure": {"cell": {"a": 5.767, "c": 14.301}, "sites": [["Ba", "2b", 0, 0, 0.25], ["Ba", "4f", "1/3", "2/3", 0.0882], ["Zn", "2a", 0, 0, 0], ["Sb", "4f", "1/3", "2/3", 0.6511], ["O", "6h", 0.5157, 0.0314, 0.25], ["O", "12k", 0.1673, 0.3346, 0.5833]], "relaxed_in": "LDA", "starting_structure": "a measured one from the Crystallography Open Database", "before_relaxation": {"space_group": "P6_3/mmc", "cell": {"a": 5.854, "c": 14.45}, "sites": [["Ba", "2b", 0, 0, 0.25], ["Ba", "4f", "1/3", "2/3", 0.0898], ["Zn", "2a", 0, 0, 0], ["Sb", "4f", "1/3", "2/3", 0.6518], ["O", "6h", 0.5191, 0.0382, 0.25], ["O", "12k", 0.1693, 0.3386, 0.5843]]}}, "values": {"volume_Å3_per_atom": 13.73, "density_g_per_cm3": 6.97, "formation_energy_eV_per_atom": -2.41, "band_gap_eV": 2.57, "least_direct_gap_eV": 2.57, "magnetic_order": "none"}, "measured": ["Measured at an unlisted temperature: a = 5.854 Å and c = 14.450 Å (Lufaso et al., Chemistry of Materials, 2005; COD 4000605). The relaxed volume is 4.0% smaller. In the measured cell, the relaxed fractional coordinates put every atom within 0.04 Å of its measured place."], "notes_on_the_results": {"notes": ["Relaxed Ba₃ZnSb₂O₉: space group P6_3/mmc, 30 atoms in the primitive cell, 13.73 Å³ per atom, 6.97 g/cm³", "Neighbours: Ba1 has 12 O (6 at 2.89 and 6 at 2.91 Å) [BaO₁₂ anticuboctahedron]. Ba2 has 12 O (6 at 2.88, 3 at 2.95 and 3 at 2.96 Å) [BaO₁₂ cuboctahedron]. Zn has 6 O at 2.05 Å [ZnO₆ octahedron]. Sb has 6 O (3 at 1.92 and 3 at 2.07 Å) [SbO₆ octahedron, angles 78 to 97°]. O1 has 2 Sb at 2.07 Å (86° apart) and 4 Ba (2 at 2.89 and 2 at 2.95 Å). O2 has 1 Sb at 1.92 Å, 1 Zn at 2.05 Å (Sb–O–Zn 175°) and 4 Ba (2 at 2.88, 1 at 2.91 and 1 at 2.96 Å). The shortest Sb–Sb distance is 2.83 Å, Ba–Sb 3.42 Å, Ba–Zn 3.56 Å and Zn–Sb 3.97 Å.", "Formation energy: −2.410 eV per atom, from bcc Ba (space group Im-3m), hcp Zn (space group P6_3/mmc), rhombohedral Sb (space group R-3m) and O₂ molecules.", "Magnetism: no moments survive from a start with parallel spins.", "Band gap (LDA): 2.57 eV, direct, at Γ."]}, "run_times": {"this_calculation": ["LDA single point, 2 runs (30 atoms): 14 s (32 k-points, spin-polarised) and 25 s (147 k-points) on 4 vCPUs.", "LDA relaxation (30 atoms, 32 k-points, 6 steps): 18 s on 4 vCPUs (Intel Xeon).", "LDA single point with band energies (30 atoms, 32 k-points, bands at 40 k-points): 46 s on 16 vCPUs (Intel Xeon).", "LDA single point with band energies (30 atoms, 32 k-points, bands at 13 k-points): 20 s on 4 vCPUs (Intel Xeon).", "Together these used 17 vCPU-minutes."]}}